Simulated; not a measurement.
{"formula": "CoNi8Ir2", "space_group": "C2/m", "property": "Mössbauer parameters", "of": {"nucleus": "193Ir"}, "method": {"name": "r²SCAN", "program": "dft", "known_error": "These runs use the DFT code's usual PAW data, as the ground state did."}, "notes": ["The hyperfine field rests on the calculated magnetic order, leaves out its orbital and dipolar parts, which can be as large, and isn't given as a value. It has hardly been tested at this nucleus, and may be several times off.", "Spin–orbit coupling is left out, which can move the gradients at and beside Ir. In our tests it moved some heavy elements' by next to nothing, and Bi's in Bi₂Se₃ by over half.", "The gradients are those of the magnetic state, whose order, uneven filling of the orbitals or slight distortion can give a site a gradient or an asymmetry that the structure's symmetry forbids.", "Where the asymmetry is near 1, the signs and Vzz's axis say little.", "The remaining notes are on the crystal's structure and ground state.", "r²SCAN puts the magnetic metals Cr, Fe and Co too low in energy beside many of their compounds, so one that has been made can seem unstable, most of all where that element is among its competing phases.", "r²SCAN can give a metal moments that are too large, or that the real one lacks, and can choose the wrong order."], "values": {"sites": {"Ir": {"isomer_shift_mm_per_s": 0.77, "quadrupole_splitting_mm_per_s": -0.45, "Vzz_1e21_V_per_m2": -2.6, "asymmetry": 0.92, "Vzz_axis": "at 28° to its shortest bond (to Ni)", "contact_hyperfine_field_T": null}}}, "structure": {"cell": {"a": 12.852, "b": 3.561, "c": 5.675, "beta": 105.82}, "sites": [["Co", "2a", 0, 0, 0], ["Ni", "4i", 0.0864, 0, 0.4469], ["Ni", "4i", 0.1793, 0, 0.915], ["Ni", "4i", 0.3696, 0, 0.8233], ["Ni", "4i", 0.455, 0, 0.2709], ["Ir", "4i", 0.2755, 0, 0.3594]], "relaxed_in": "r²SCAN", "starting_structure": "a calculated one from the Alexandria database"}, "ground_state": {"method": "r²SCAN", "program": "dft", "energy_above_hull_meV_per_atom": 27, "magnetic_order": "ferromagnetic"}, "notes_on_the_results": {"notes": ["The parameters are for atoms at rest. Velocities are for the γ ray of 73 keV. The splitting has the sign of eQVzz, for the ground level's tabulated quadrupole moment Q of +751 mb (Stone, IAEA, INDC(NDS)-0833, 2021).", "At Ir the calculation gives a contact hyperfine field of −62.0 T, counted as positive along the crystal's net spin moment.", "By Löwdin's projections in the DFT code, Ir's d orbitals hold 8.05 electrons, and dxy + dx²−y² − (dxz + dyz)/2 − dz² is +0.05, with z along the axis of Vzz. These counts move charge from anions to cations, so they compare only between sites with like neighbours, and to about 0.03 electron. A positive imbalance makes Vzz more positive, but uneven p orbitals, which aren't counted, often outweigh it.", "The isomer shift is against Ir metal, from the density at the nucleus by a straight line that is fitted to the measured shifts of 7 sites. So few sites make the known error itself unsure, and five of them are complex ions, which we calculated in salts of our own choice."]}, "run_times": {"this_property": ["r²SCAN single point with electric field gradients (11 atoms, 1,617 k-points, spin-polarised): 3.4 min on 16 vCPUs (Intel Xeon).", "r²SCAN single point with electric field gradients on a coarser k-mesh as a check (11 atoms, 800 k-points, spin-polarised): 2.1 min on 16 vCPUs (Intel Xeon).", "r²SCAN single point (11 atoms, 800 k-points, spin-polarised): 4.1 min on 16 vCPUs (Intel Xeon).", "Together these used 2.6 vCPU-hours."]}}